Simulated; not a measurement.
{"series": "Capture at the (+1/0) level of V on a cation's site, in several hosts", "what_changes": "the host", "about": "These values are gathered from the members' own records, and the series may have further members that aren't given here. A pair of members is compared in the methods that have both. The methods disagree on it if two put it in opposite orders, each by more than any stated margin, and it's otherwise too close to tell if one is within that margin. Signs are counted likewise. A percentage is null where the mean size is within the margin. Agreement between methods doesn't show that they're right.", "quantities": [{"quantity": "the level above the valence band, in eV", "methods_and_checks": ["DFT, in supercells of 120 to 224 sites, with the screened hybrid HSE06, r²SCAN with 1/ε∞ of exact exchange (DD-r²SCAN), the middle-range hybrid HISS and plain r²SCAN. Each has its own band edges and its own curves, along the line between the two charges' minima. A small v is a vacancy. HSE06's levels passed their lab check, missing 55 measured ones, mostly in Si, Ge and GaN, by 0.13 eV on average (10% of the gap), while HISS's and r²SCAN's failed it. HSE06's differences within a host missed by 0.14 eV, nearly their own mean size, its only three in oxides were about 0.4 eV too shallow, and no gate oxide or silicon nitride was checked."], "members": [{"member": "V_Cd in zinc-blende CdTe"}, {"member": "V_Zn in zinc-blende ZnTe", "DD-r²SCAN": 0.64, "r²SCAN": 0.56}, {"member": "V_In in bixbyite In₂O₃", "note": "It lies on site 2 of In's 2 kinds (6 O at a mean 2.19 Å in the crystal). Its own record has further notes. It's outside the gap in r²SCAN.", "HSE06": 2.31, "DD-r²SCAN": 2.51, "HISS": 2.37, "r²SCAN": 1.95}, {"member": "V_Sn in rutile SnO₂", "HSE06": 1.11, "DD-r²SCAN": 1.39, "HISS": 1.18}, {"member": "V_Ga in crystalline InGaZnO₄, with Ga and Zn ordered in rows", "note": "Its own record has further notes. It's outside the gap in r²SCAN.", "HSE06": 2.53, "DD-r²SCAN": 2.82, "HISS": 2.68, "r²SCAN": 1.92}, {"member": "V_Ti in tetragonal SrTiO₃", "note": "Its own record has further notes.", "HSE06": 1.94, "DD-r²SCAN": 2.08, "HISS": 1.91, "r²SCAN": 1.69}, {"member": "V_Zn in zinc-blende ZnS", "DD-r²SCAN": 1.9, "r²SCAN": 1.5}, {"member": "V_Ti in rutile TiO₂", "note": "Its own record has further notes.", "HSE06": 1.66, "DD-r²SCAN": 1.74, "HISS": 1.64, "r²SCAN": 1.39}, {"member": "V_Ti in anatase TiO₂", "note": "Its own record has further notes.", "HSE06": 2.07, "DD-r²SCAN": 2.19, "HISS": 2.08, "r²SCAN": 1.84}, {"member": "V_Ge in rutile GeO₂", "HISS": 0.82}, {"member": "V_Ga in β-Ga₂O₃", "note": "It lies on site 2 of Ga's 2 kinds (6 O at a mean 2.00 Å in the crystal).", "HSE06": 2.36, "DD-r²SCAN": 2.69, "HISS": 2.54, "r²SCAN": 1.88}, {"member": "V_La in hexagonal La₂O₃", "HSE06": 3.03, "DD-r²SCAN": 3.27, "HISS": 3.17, "r²SCAN": 2.57}, {"member": "V_Zr in monoclinic ZrO₂", "DD-r²SCAN": 2.02, "HISS": 1.82, "r²SCAN": 1.52}, {"member": "V_Al in rhombohedral LaAlO₃", "HSE06": 2.71, "DD-r²SCAN": 2.97, "HISS": 2.9, "r²SCAN": 2.27}, {"member": "V_Al in wurtzite AlN", "HSE06": 2.3, "DD-r²SCAN": 2.55, "HISS": 2.4}, {"member": "V_Y in bixbyite Y₂O₃", "note": "It lies on site 1 of Y's 2 kinds (6 O at a mean 2.28 Å in the crystal). Its own record has further notes.", "HSE06": 2.58, "DD-r²SCAN": 2.94, "HISS": 2.73, "r²SCAN": 2.22}, {"member": "V_Hf in monoclinic HfO₂", "HSE06": 1.59, "DD-r²SCAN": 1.84, "r²SCAN": 1.33}, {"member": "V_Si in β-Si₃N₄", "HSE06": 1.13, "DD-r²SCAN": 1.44, "HISS": 1.15}, {"member": "V_B in cubic BN", "HSE06": 1.91, "DD-r²SCAN": 2.14, "HISS": 2.06, "r²SCAN": 1.57}, {"member": "V_Mg in rock-salt MgO", "HSE06": 3.71, "DD-r²SCAN": 4.56, "HISS": 4.18, "r²SCAN": 3.01}, {"member": "V_Si in orthorhombic Si₂N₂O", "HSE06": 1.61, "DD-r²SCAN": 2.07, "HISS": 1.66, "r²SCAN": 1.39}, {"member": "V_Hf in hafnon, HfSiO₄", "HISS": 1.06, "r²SCAN": 1.01}, {"member": "V_Si in α-quartz SiO₂", "note": "Its own record has further notes.", "HSE06": 2.89, "DD-r²SCAN": 3.81, "HISS": 3.07, "r²SCAN": 2.5}, {"member": "V_Al in α-Al₂O₃", "HSE06": 2.68, "DD-r²SCAN": 3.23, "HISS": 2.87, "r²SCAN": 2.24}]}, {"quantity": "the mean of the two charges' relaxation energies, in eV", "methods_and_checks": ["DFT, in supercells of 120 to 224 sites, with the screened hybrid HSE06, r²SCAN with 1/ε∞ of exact exchange (DD-r²SCAN), the middle-range hybrid HISS and plain r²SCAN. Each has its own band edges and its own curves, along the line between the two charges' minima. A small v is a vacancy. These missed their lab check: 20 in HSE06, mostly in GaN, were too large by 0.17 eV on average (53% of their mean), as an offset and not a factor, though changes within a host were good to 28%."], "members": [{"member": "V_Cd in zinc-blende CdTe", "HSE06": 0.32, "DD-r²SCAN": 0.33}, {"member": "V_Zn in zinc-blende ZnTe", "HSE06": 0.28, "DD-r²SCAN": 0.28, "r²SCAN": 0.24}, {"member": "V_In in bixbyite In₂O₃", "note": "It lies on site 2 of In's 2 kinds (6 O at a mean 2.19 Å in the crystal). Its own record has further notes. HSE06's and r²SCAN's rest on an extended curve.", "r²SCAN": 0.82}, {"member": "V_Sn in rutile SnO₂", "DD-r²SCAN": 1.08}, {"member": "V_Ga in crystalline InGaZnO₄, with Ga and Zn ordered in rows", "note": "Its own record has further notes. r²SCAN's rests on an extended curve.", "HSE06": 1.24, "DD-r²SCAN": 1.33, "HISS": 1.39}, {"member": "V_Ti in tetragonal SrTiO₃", "note": "Its own record has further notes.", "HSE06": 1.16, "DD-r²SCAN": 1.15, "HISS": 1.3, "r²SCAN": 0.9}, {"member": "V_Zn in zinc-blende ZnS", "HSE06": 0.49, "r²SCAN": 0.43}, {"member": "V_Ti in rutile TiO₂", "note": "Its own record has further notes. r²SCAN's rests on an extended curve.", "HSE06": 1.28, "HISS": 1.39}, {"member": "V_Ti in anatase TiO₂", "note": "Its own record has further notes.", "DD-r²SCAN": 1.02, "HISS": 1.15, "r²SCAN": 0.78}, {"member": "V_Ge in rutile GeO₂", "DD-r²SCAN": 1.03, "HISS": 1.15, "r²SCAN": 0.75}, {"member": "V_Ga in β-Ga₂O₃", "note": "It lies on site 2 of Ga's 2 kinds (6 O at a mean 2.00 Å in the crystal).", "DD-r²SCAN": 1.07, "HISS": 1.11, "r²SCAN": 0.89}, {"member": "V_La in hexagonal La₂O₃", "HSE06": 1.42, "DD-r²SCAN": 1.46, "HISS": 1.55}, {"member": "V_Zr in monoclinic ZrO₂", "HSE06": 1.16, "DD-r²SCAN": 1.18, "HISS": 1.28, "r²SCAN": 0.99}, {"member": "V_Al in rhombohedral LaAlO₃", "HSE06": 1.03, "DD-r²SCAN": 1.07, "HISS": 1.13, "r²SCAN": 0.91}, {"member": "V_Al in wurtzite AlN", "HSE06": 0.82, "DD-r²SCAN": 0.87, "r²SCAN": 0.75}, {"member": "V_Y in bixbyite Y₂O₃", "note": "It lies on site 1 of Y's 2 kinds (6 O at a mean 2.28 Å in the crystal). Its own record has further notes.", "DD-r²SCAN": 1.28, "HISS": 1.32, "r²SCAN": 1.07}, {"member": "V_Hf in monoclinic HfO₂", "HSE06": 1.11, "DD-r²SCAN": 1.16, "HISS": 1.24, "r²SCAN": 0.9}, {"member": "V_Si in β-Si₃N₄", "DD-r²SCAN": 0.75, "r²SCAN": 0.64}, {"member": "V_B in cubic BN", "r²SCAN": 0.49}, {"member": "V_Mg in rock-salt MgO", "HSE06": 1.28, "r²SCAN": 1.25}, {"member": "V_Si in orthorhombic Si₂N₂O", "HSE06": 0.9, "DD-r²SCAN": 0.97, "r²SCAN": 0.82}, {"member": "V_Hf in hafnon, HfSiO₄", "HSE06": 0.84, "DD-r²SCAN": 0.9, "r²SCAN": 0.75}, {"member": "V_Si in α-quartz SiO₂", "note": "Its own record has further notes.", "HSE06": 1.24, "DD-r²SCAN": 1.38}, {"member": "V_Al in α-Al₂O₃", "HSE06": 1.23, "DD-r²SCAN": 1.33, "HISS": 1.32, "r²SCAN": 1.15}]}, {"quantity": "the classical barrier to capturing an electron, in eV, where the level is in the gap and the curves give one under 2.5", "methods_and_checks": ["DFT, in supercells of 120 to 224 sites, with the screened hybrid HSE06, r²SCAN with 1/ε∞ of exact exchange (DD-r²SCAN), the middle-range hybrid HISS and plain r²SCAN. Each has its own band edges and its own curves, along the line between the two charges' minima. A small v is a vacancy. These missed their lab check: half of 16 in HSE06 were 0.12 to 2.3 eV where the measured activation energy is under 0.09, so a high one doesn't show that the real capture is slow."], "members": [{"member": "V_Cd in zinc-blende CdTe", "note": "HSE06's, DD-r²SCAN's, HISS's and r²SCAN's rest on an extended curve.", "r²SCAN": 0.06}, {"member": "V_Zn in zinc-blende ZnTe", "note": "HSE06's, DD-r²SCAN's and r²SCAN's rest on an extended curve."}, {"member": "V_In in bixbyite In₂O₃", "note": "It lies on site 2 of In's 2 kinds (6 O at a mean 2.19 Å in the crystal). Its own record has further notes.", "DD-r²SCAN": 0.01, "HISS": 0.01}, {"member": "V_Sn in rutile SnO₂", "HSE06": 0.07, "r²SCAN": 0.02}, {"member": "V_Ga in crystalline InGaZnO₄, with Ga and Zn ordered in rows", "note": "Its own record has further notes.", "DD-r²SCAN": 0.0, "HISS": 0.0}, {"member": "V_Ti in tetragonal SrTiO₃", "note": "Its own record has further notes. HSE06's, DD-r²SCAN's, HISS's and r²SCAN's rest on an extended curve.", "HSE06": 0.01, "DD-r²SCAN": 0.07, "r²SCAN": 0.03}, {"member": "V_Zn in zinc-blende ZnS", "note": "HSE06's, DD-r²SCAN's, HISS's and r²SCAN's rest on an extended curve."}, {"member": "V_Ti in rutile TiO₂", "note": "Its own record has further notes. HSE06's, DD-r²SCAN's, HISS's and r²SCAN's rest on an extended curve.", "HSE06": 0.03, "DD-r²SCAN": 0.04, "r²SCAN": 0.01}, {"member": "V_Ti in anatase TiO₂", "note": "Its own record has further notes. HSE06's, DD-r²SCAN's, HISS's and r²SCAN's rest on an extended curve.", "HSE06": 0.05, "r²SCAN": 0.01}, {"member": "V_Ge in rutile GeO₂"}, {"member": "V_Ga in β-Ga₂O₃", "note": "It lies on site 2 of Ga's 2 kinds (6 O at a mean 2.00 Å in the crystal). r²SCAN's rests on an extended curve.", "r²SCAN": 0.02}, {"member": "V_La in hexagonal La₂O₃", "note": "DD-r²SCAN's and r²SCAN's rest on an extended curve.", "r²SCAN": 0.06}, {"member": "V_Zr in monoclinic ZrO₂", "note": "HSE06's, DD-r²SCAN's, HISS's and r²SCAN's rest on an extended curve."}, {"member": "V_Al in rhombohedral LaAlO₃", "note": "DD-r²SCAN's, HISS's and r²SCAN's rest on an extended curve."}, {"member": "V_Al in wurtzite AlN"}, {"member": "V_Y in bixbyite Y₂O₃", "note": "It lies on site 1 of Y's 2 kinds (6 O at a mean 2.28 Å in the crystal). Its own record has further notes. DD-r²SCAN's and r²SCAN's rest on an extended curve."}, {"member": "V_Hf in monoclinic HfO₂", "note": "HSE06's and r²SCAN's rest on an extended curve."}, {"member": "V_Si in β-Si₃N₄", "note": "HSE06's is over 2.5."}, {"member": "V_B in cubic BN", "note": "HSE06's is over 2.5."}, {"member": "V_Mg in rock-salt MgO", "note": "r²SCAN's rests on an extended curve."}, {"member": "V_Si in orthorhombic Si₂N₂O", "note": "HSE06's is over 2.5."}, {"member": "V_Hf in hafnon, HfSiO₄", "note": "HSE06's is over 2.5."}, {"member": "V_Si in α-quartz SiO₂", "note": "Its own record has further notes. HSE06's is over 2.5. r²SCAN's rests on an extended curve."}, {"member": "V_Al in α-Al₂O₃", "note": "HSE06's is over 2.5."}]}, {"quantity": "the classical barrier to capturing a hole, in eV, where the level is in the gap and the curves give one under 2.5", "methods_and_checks": ["DFT, in supercells of 120 to 224 sites, with the screened hybrid HSE06, r²SCAN with 1/ε∞ of exact exchange (DD-r²SCAN), the middle-range hybrid HISS and plain r²SCAN. Each has its own band edges and its own curves, along the line between the two charges' minima. A small v is a vacancy. These missed their lab check: half of 16 in HSE06 were 0.12 to 2.3 eV where the measured activation energy is under 0.09, so a high one doesn't show that the real capture is slow."], "members": [{"member": "V_Cd in zinc-blende CdTe", "HSE06": 0.08, "HISS": 0.0}, {"member": "V_Zn in zinc-blende ZnTe", "HSE06": 0.09, "HISS": 0.01}, {"member": "V_In in bixbyite In₂O₃", "note": "It lies on site 2 of In's 2 kinds (6 O at a mean 2.19 Å in the crystal). Its own record has further notes. HSE06's, DD-r²SCAN's and HISS's rest on an extended curve."}, {"member": "V_Sn in rutile SnO₂", "HSE06": 0.03, "HISS": 0.01, "r²SCAN": 0.0}, {"member": "V_Ga in crystalline InGaZnO₄, with Ga and Zn ordered in rows", "note": "Its own record has further notes. HSE06's, DD-r²SCAN's and HISS's rest on an extended curve."}, {"member": "V_Ti in tetragonal SrTiO₃", "note": "Its own record has further notes."}, {"member": "V_Zn in zinc-blende ZnS"}, {"member": "V_Ti in rutile TiO₂", "note": "Its own record has further notes.", "HISS": 0.06, "r²SCAN": 0.08}, {"member": "V_Ti in anatase TiO₂", "note": "Its own record has further notes."}, {"member": "V_Ge in rutile GeO₂", "HSE06": 0.0, "DD-r²SCAN": 0.01, "HISS": 0.01, "r²SCAN": 0.04}, {"member": "V_Ga in β-Ga₂O₃", "note": "It lies on site 2 of Ga's 2 kinds (6 O at a mean 2.00 Å in the crystal)."}, {"member": "V_La in hexagonal La₂O₃", "note": "HSE06's, DD-r²SCAN's, HISS's and r²SCAN's rest on an extended curve."}, {"member": "V_Zr in monoclinic ZrO₂"}, {"member": "V_Al in rhombohedral LaAlO₃", "note": "HSE06's, DD-r²SCAN's and HISS's rest on an extended curve."}, {"member": "V_Al in wurtzite AlN"}, {"member": "V_Y in bixbyite Y₂O₃", "note": "It lies on site 1 of Y's 2 kinds (6 O at a mean 2.28 Å in the crystal). Its own record has further notes. HSE06's, DD-r²SCAN's and HISS's rest on an extended curve."}, {"member": "V_Hf in monoclinic HfO₂", "HISS": 0.08, "r²SCAN": 0.09}, {"member": "V_Si in β-Si₃N₄", "HSE06": 0.07, "HISS": 0.05, "r²SCAN": 0.04}, {"member": "V_B in cubic BN", "note": "HSE06's rests on an extended curve."}, {"member": "V_Mg in rock-salt MgO", "note": "r²SCAN's rests on an extended curve."}, {"member": "V_Si in orthorhombic Si₂N₂O"}, {"member": "V_Hf in hafnon, HfSiO₄", "HSE06": 0.04, "DD-r²SCAN": 0.09, "HISS": 0.01, "r²SCAN": 0.03}, {"member": "V_Si in α-quartz SiO₂", "note": "Its own record has further notes."}, {"member": "V_Al in α-Al₂O₃", "note": "HSE06's, DD-r²SCAN's, HISS's and r²SCAN's rest on an extended curve."}]}]}